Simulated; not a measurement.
{"material": "amorphous Si₃₇Ti₃₂Nb₃₁ oxide", "family": "optical oxide films and glasses", "design": {"base": "Ti", "second": "Nb", "second_percent": 31, "third": "Si", "third_percent": 37, "fourth": null, "fourth_percent": 0}, "nominal_atomic_percent": {"Nb": 9.83, "O": 68.3, "Si": 11.73, "Ti": 10.14}, "method": "One cell of this glass, which learned potentials quenched from the melt and DFT then relaxed. One cell's values scatter about the glass's. Springs kept the hot anions from pairing. So fast a quench leaves more disorder than a real glass has, and the composition may really crystallise or unmix. VASP then calculated the cells in r²SCAN+rVV10 at one k-point, without spin. A cell counts as relaxed if no force is over 0.15 eV/Å. A learned potential proposes how the ions follow a strain or a field, and directions in which it slides are pinned. That can leave one cell's modulus a fifth too high. The moduli are Voigt's averages, an upper bound. Neighbours are counted within 1.32 times the cation's usual distance to its three nearest anions, and their means are over the cations. The mean bond length averages each kind of bond's median. The formation energy is from the elements' crystals and molecules, whose runs had their own cutoff and k-meshes, with no correction. The electrons' responses are plain r²SCAN's. The spectrum is of independent electrons on a finer mesh, with the empty bands raised by HSE06's shift. Tauc's line is fitted where α is 30,000 to 200,000 per cm, and no gap is given where it ends well below the cells' lowest transitions. The index is at 633 nm, from ε∞ in a finite field, with that spectrum's dispersion.", "check_against_measurements": {"summary": "Against measurements on dense films and bulk glasses of oxides and oxynitrides, this method's mean error, and its root-mean-square error in a change, were: density 1% low and 5% (45 cases); Young's modulus 18% low and 21% (29 cases); index 1% high and 3% (34 cases); dielectric constant κ 3% low and 37% (76 cases); Tauc gap 13% low and 23% (31 cases, and 1 with no value). Over amorphous materials of all sorts, they were 1% high and 2% for 50 bond lengths, and 1% high and 13% for 53 coordination numbers. No formation energy or thermal conductivity was compared.", "properties": {"density": {"bar": "met", "least_change_taken_as_resolved": "12%"}, "Young's modulus": {"bar": "missed, with an error in a change of 21% (23% among films), against a bar of 11% and 64% for predicting no change", "least_change_taken_as_resolved": "26%"}, "refractive index": {"bar": "missed, with an error in a change of 4.1% among films, against a bar of 3.5% and 19% for predicting no change", "least_change_taken_as_resolved": "7%"}, "dielectric constant κ": {"bar": "missed, with an error in a change of 37% (45% among films), against a bar of 15% and 90% for predicting no change", "least_change_taken_as_resolved": "57%"}, "Tauc gap": {"bar": "missed, with an error in a change of 23%, against a bar of 9% and 39% for predicting no change", "least_change_taken_as_resolved": "26%"}, "mean bond length": {"bar": "missed, with an error in a change of 2.7% among films, against a bar of 2% and 22% for predicting no change", "least_change_taken_as_resolved": "4%"}, "mean coordination number": {"bar": "missed, with an error in a change of 13% (15% among films), against a bar of 10% and 69% for predicting no change", "least_change_taken_as_resolved": "17%"}}}, "atoms_in_the_cell": {"Nb": 10, "O": 69, "Si": 12, "Ti": 10}, "density_g_per_cm3": 3.401, "youngs_modulus_gpa": 63.78, "mean_coordination": 4.812, "mean_bond_length_angstrom": 1.823, "formation_energy_ev_per_atom": -2.994, "static_dielectric_constant": 12.154, "refractive_index": 1.94, "tauc_gap_ev": 4.432, "bulk_modulus_gpa": 40.057, "shear_modulus_gpa": 25.83, "electronic_dielectric_constant": 3.605, "hse06_gap_between_levels_at_gamma_ev": 4.353, "failures": [], "structure_from_the_learned_potential": {"cubic_cell_side_angstrom": 11.225, "positions_angstrom": {"Nb": [[8.684, 2.994, 0.415], [0.747, 8.088, 7.289], [1.704, 9.043, 3.889], [1.047, 2.623, 10.636], [3.129, 5.326, 6.419], [6.309, 6.09, 7.816], [6.739, 0.558, 0.895], [11.215, 4.116, 4.497], [8.905, 9.985, 10.875], [2.956, 2.556, 7.89]], "O": [[9.504, 4.881, 4.711], [2.076, 2.687, 1.057], [2.37, 0.904, 7.162], [8.812, 8.243, 10.43], [5.103, 6.239, 1.875], [2.674, 4.57, 8.084], [10.312, 6.109, 10.106], [1.47, 5.202, 5.485], [0.186, 9.077, 2.79], [10.812, 10.03, 11.044], [1.743, 10.513, 5.149], [9.09, 4.702, 0.791], [6.853, 10.189, 0.035], [0.253, 6.293, 7.647], [9.002, 9.768, 1.677], [2.34, 9.215, 0.136], [5.734, 1.762, 11.109], [0.661, 8.193, 5.504], [5.398, 2.128, 5.327], [8.897, 10.749, 9.079], [6.71, 7.952, 2.96], [7.959, 5.045, 7.901], [0.935, 2.587, 8.537], [7.306, 6.718, 0.576], [7.239, 3.797, 4.639], [1.327, 0.711, 10.409], [4.066, 10.119, 6.41], [5.691, 5.894, 9.393], [3.04, 7.218, 6.9], [5.827, 7.924, 7.359], [0.995, 0.344, 1.972], [5.065, 2.829, 2.954], [7.004, 9.417, 5.072], [10.54, 9.18, 7.8], [8.889, 10.554, 6.366], [3.19, 9.819, 2.975], [9.939, 7.313, 1.612], [3.731, 0.698, 1.084], [10.74, 0.654, 7.524], [0.04, 2.903, 6.064], [7.176, 2.609, 7.411], [1.24, 4.475, 10.388], [8.515, 0.861, 0.268], [5.936, 0.269, 2.641], [0.412, 5.476, 3.243], [7.551, 5.526, 2.837], [7.593, 2.461, 1.96], [4.401, 4.243, 0.326], [4.753, 1.959, 7.909], [3.962, 8.774, 9.287], [6.445, 0.198, 6.754], [3.181, 3.203, 6.131], [3.604, 6.842, 10.983], [7.66, 0.865, 4.564], [7.882, 3.278, 9.953], [10.53, 2.544, 0.054], [9.146, 8.357, 3.932], [2.006, 9.55, 7.621], [2.636, 5.533, 1.718], [9.665, 3.02, 8.132], [3.151, 2.481, 9.899], [11.026, 2.641, 3.297], [2.98, 1.335, 3.714], [3.871, 5.012, 4.489], [7.531, 6.652, 5.15], [5.076, 5.178, 6.768], [2.519, 7.403, 3.865], [2.095, 3.565, 3.635], [1.597, 7.532, 9.455]], "Si": [[2.536, 10.665, 6.547], [8.144, 3.5, 8.338], [7.583, 8.116, 4.319], [9.744, 10.611, 7.719], [9.838, 8.678, 2.497], [5.944, 1.735, 6.836], [2.896, 8.123, 10.319], [6.648, 6.615, 2.029], [10.928, 2.254, 7.495], [3.978, 5.72, 0.845], [7.491, 10.87, 5.637], [7.946, 5.228, 4.37]], "Ti": [[0.662, 5.903, 9.402], [4.057, 2.478, 0.234], [3.874, 3.113, 4.298], [1.174, 10.624, 0.371], [4.05, 0.176, 2.716], [1.42, 1.953, 2.692], [2.224, 5.589, 3.438], [9.101, 6.599, 0.219], [6.73, 2.28, 3.761], [4.177, 8.628, 7.505]]}}, "structure_relaxed_by_dft": {"cubic_cell_side_angstrom": 11.162, "positions_angstrom": {"Nb": [[8.592, 2.917, 0.371], [0.798, 8.014, 7.236], [1.661, 9.029, 3.83], [1.056, 2.576, 10.596], [3.142, 5.329, 6.361], [6.336, 6.129, 7.694], [6.489, 0.6, 0.931], [0.004, 4.068, 4.482], [8.686, 9.943, 10.839], [2.977, 2.573, 7.873]], "O": [[9.454, 4.819, 4.761], [2.124, 2.601, 1.077], [2.343, 0.966, 7.073], [8.613, 8.185, 10.371], [5.016, 6.157, 1.979], [2.713, 4.566, 8.047], [10.179, 6.044, 10.012], [1.465, 5.185, 5.456], [0.163, 9.006, 2.693], [10.621, 9.987, 10.989], [1.663, 10.513, 5.071], [8.94, 4.625, 0.776], [6.632, 10.153, 0.094], [0.302, 6.217, 7.617], [8.869, 9.665, 1.674], [2.299, 9.174, 0.164], [5.805, 1.987, 10.982], [0.679, 8.18, 5.442], [5.359, 2.033, 5.27], [8.805, 10.655, 9.028], [6.635, 7.895, 2.983], [7.969, 5.055, 7.783], [0.948, 2.588, 8.52], [7.158, 6.634, 0.589], [7.161, 3.764, 4.642], [1.338, 0.668, 10.395], [4.01, 10.109, 6.279], [5.718, 5.894, 9.269], [3.003, 7.231, 6.869], [5.823, 7.973, 7.287], [1.076, 0.284, 2.001], [5.03, 2.783, 2.898], [6.985, 9.377, 5.049], [10.509, 9.06, 7.808], [8.904, 10.443, 6.34], [3.224, 9.778, 2.993], [9.832, 7.219, 1.555], [4.119, 0.667, 1.079], [10.739, 0.595, 7.543], [0.157, 2.802, 5.998], [7.132, 2.633, 7.3], [1.239, 4.444, 10.366], [8.311, 0.812, 0.259], [5.979, 0.246, 2.796], [0.367, 5.45, 3.227], [7.531, 5.501, 2.867], [7.522, 2.378, 1.983], [4.377, 4.296, 0.269], [4.747, 1.918, 7.885], [3.922, 8.805, 9.209], [6.45, 0.168, 6.761], [3.247, 3.226, 6.095], [3.669, 6.895, 10.947], [7.71, 0.885, 4.604], [7.912, 3.248, 9.812], [10.457, 2.47, 0.056], [9.101, 8.241, 3.91], [1.974, 9.553, 7.557], [2.545, 5.517, 1.646], [9.639, 2.991, 7.961], [3.149, 2.456, 9.864], [10.943, 2.615, 3.249], [2.982, 1.333, 3.715], [3.835, 5.021, 4.422], [7.471, 6.603, 5.187], [5.088, 5.215, 6.66], [2.492, 7.39, 3.81], [2.063, 3.547, 3.624], [1.594, 7.493, 9.424]], "Si": [[2.479, 10.659, 6.464], [8.138, 3.501, 8.205], [7.535, 8.054, 4.322], [9.727, 10.498, 7.715], [9.748, 8.574, 2.456], [5.921, 1.699, 6.788], [2.893, 8.122, 10.259], [6.567, 6.548, 2.071], [10.927, 2.195, 7.435], [3.937, 5.737, 0.857], [7.506, 10.801, 5.638], [7.903, 5.178, 4.402]], "Ti": [[0.631, 5.866, 9.392], [4.111, 2.532, 0.247], [3.864, 3.109, 4.264], [1.053, 10.504, 0.386], [4.104, 0.176, 2.791], [1.409, 1.917, 2.709], [2.181, 5.591, 3.385], [8.945, 6.543, 0.172], [6.73, 2.224, 3.749], [4.171, 8.647, 7.427]]}}, "run_times": ["melt and quench on the learned potential PET-MAD-S 1.6 (with VASP's single points, to correct its pressure), 6 runs (98 to 104 atoms): 3,798 to 6,524 s each on 4 vCPUs (AMD EPYC, Intel Xeon).", "r²SCAN+rVV10 relaxation in VASP, 6 runs (98 to 104 atoms): 322 to 2,113 s each on 16 vCPUs (AMD EPYC, Intel Xeon).", "r²SCAN response to a field in VASP, 4 runs (101 to 104 atoms): 1,198 to 3,735 s each on 16 vCPUs (AMD EPYC, Intel Xeon).", "r²SCAN+rVV10 force constants in VASP, 4 runs (101 to 104 atoms): 598 to 1,355 s each on 16 vCPUs (AMD EPYC).", "r²SCAN+rVV10 elastic constants in VASP, 6 runs (98 to 104 atoms): 864 to 1,711 s each on 16 vCPUs (AMD EPYC, Intel Xeon).", "HSE06 levels in VASP, 4 runs (101 to 104 atoms): 181 to 373 s each on 16 vCPUs (AMD EPYC, Intel Xeon).", "r²SCAN optical spectrum in VASP, 4 runs (101 to 104 atoms): 536 to 1,890 s each on 16 vCPUs (AMD EPYC, Intel Xeon).", "r²SCAN response to a field in VASP (again, by damped steps, as the Born charges had missed their sum rule) (101 atoms): 3,184 s on 16 vCPUs (AMD EPYC)."]}